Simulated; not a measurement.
{"material": "amorphous Ta₇₇Ti₁₆Nb₇ oxide", "nominal_atomic_percent": {"Nb": 2.05, "O": 70.76, "Ta": 22.51, "Ti": 4.68}, "how_its_cells_were_made": "The learned potential PET-MAD-S 1.6 cooled 6 melts of about 98 atoms (starting temperature 3700 to 4400 K) at 80 to 97 K/ps, with its pressure corrected to DFT's, to 45% of their starting temperature, and then to 300 K in a few ps. VASP, in r²SCAN+rVV10 without spin, then relaxed each glass's atoms and volume at 0 K. Springs kept the hot anions from pairing. So fast a quench leaves more disorder than a real glass has, and the composition may really crystallise or unmix.", "cell": "Number 3 of 6. One cell's values scatter about the glass's.", "atoms_in_the_cell": {"Nb": 2, "O": 70, "Ta": 22, "Ti": 5}, "structure": {"method": "A learned potential's quench, last relaxed in r²SCAN+rVV10 by our DFT code.", "cubic_cell_side_angstrom": 10.973, "positions_angstrom": {"Nb": [[3.28, 8.43, 7.24], [9.06, 2.77, 5.11]], "O": [[3.87, 6.87, 1.0], [5.83, 4.31, 7.76], [4.58, 8.12, 9.12], [7.88, 1.55, 3.64], [2.57, 4.54, 2.12], [0.17, 3.94, 0.63], [8.8, 9.31, 3.62], [1.16, 9.09, 1.77], [9.25, 1.98, 0.04], [7.27, 8.66, 1.63], [8.64, 8.08, 9.48], [6.77, 6.69, 10.76], [7.81, 9.67, 7.5], [7.8, 1.27, 8.63], [3.18, 10.11, 2.91], [1.88, 2.46, 9.79], [9.88, 10.49, 10.03], [4.8, 5.54, 2.95], [7.56, 6.34, 3.0], [9.29, 5.94, 0.35], [1.6, 7.95, 6.3], [1.84, 1.05, 6.17], [6.48, 10.69, 5.24], [0.31, 5.82, 6.17], [2.85, 5.69, 5.11], [9.92, 8.68, 1.01], [5.47, 8.14, 3.75], [3.86, 3.04, 0.54], [2.3, 8.34, 10.85], [0.43, 5.23, 3.45], [10.14, 0.21, 2.0], [8.68, 3.74, 6.81], [8.43, 3.58, 1.72], [4.58, 9.39, 0.73], [3.32, 9.66, 5.67], [5.66, 3.14, 4.01], [5.74, 5.4, 5.17], [4.21, 0.6, 10.43], [1.87, 3.03, 4.25], [2.4, 7.06, 8.38], [2.8, 7.47, 3.39], [1.76, 1.92, 1.8], [5.56, 10.92, 7.96], [8.04, 4.08, 4.34], [5.71, 0.12, 2.67], [0.07, 7.9, 3.91], [4.05, 1.15, 4.5], [6.69, 10.17, 10.27], [7.69, 7.66, 5.55], [9.4, 6.2, 7.63], [10.27, 2.61, 3.31], [3.64, 3.35, 6.37], [1.52, 10.95, 10.84], [6.0, 4.26, 1.4], [0.37, 5.79, 8.95], [10.06, 8.47, 6.94], [0.41, 8.51, 9.2], [2.36, 5.3, 10.54], [10.82, 3.28, 5.82], [0.74, 10.57, 4.1], [7.59, 4.23, 9.93], [8.83, 1.1, 6.05], [10.09, 3.71, 9.25], [6.8, 6.79, 8.05], [1.22, 3.76, 7.78], [7.56, 0.61, 1.07], [6.33, 2.06, 6.17], [4.65, 5.4, 10.08], [4.58, 7.48, 6.3], [3.16, 9.97, 8.34]], "Ta": [[3.06, 8.58, 1.76], [4.37, 6.66, 4.51], [10.58, 9.54, 3.0], [8.36, 7.58, 0.22], [1.79, 2.86, 6.14], [0.43, 9.45, 10.8], [4.19, 4.86, 1.12], [5.42, 3.7, 6.05], [2.71, 1.56, 0.17], [2.63, 10.91, 4.58], [4.8, 10.11, 9.4], [8.32, 0.47, 10.18], [8.95, 1.68, 2.11], [8.29, 7.83, 7.37], [7.25, 0.37, 6.87], [0.35, 7.28, 7.7], [6.34, 5.46, 9.26], [1.08, 3.53, 2.61], [7.36, 8.01, 3.73], [1.04, 4.21, 9.77], [1.14, 6.5, 4.58], [9.15, 4.06, 0.02]], "Ti": [[5.87, 1.12, 4.17], [3.31, 6.97, 10.05], [6.23, 10.13, 1.25], [6.56, 4.58, 3.13], [10.2, 4.47, 7.39]]}}, "density": {"method": "The volume that VASP's r²SCAN+rVV10 gave after the learned potential's quench.", "known_error": "It was 4% from the measured density (root mean square) in 45 oxide glasses and dense films.", "g_per_cm3": 6.94}, "thermal_conductivity": {"method": "Calculated by the harmonic theory of Allen and Feldman, in r²SCAN+rVV10 without spin, by our plane-wave PAW DFT code. That relaxed the cell's atoms again at its volume, to 0.003 eV/Å, and found its force constants by perturbation theory, at 500 eV and Γ. They were interpolated to 4×4×4 wavevectors, with the long-ranged forces of the Born charges. A mode's diffusivity sums its couplings to the others by the heat flux, and we gave that sum's delta function a Gaussian's standard deviation of 1.1 meV, which is four spacings of the lower half of the modes. The modes have Bose–Einstein statistics, and the structure is frozen at every temperature. Anharmonicity, the long free paths of sound waves, any electrons' heat and a film's interfaces are left out.", "known_error": "It usually reads low, and it failed its check on films. For about 55 bulk oxide glasses at room temperature, it gave a median 0.8 of the measured value, and 0.65 to 1.1 for eight in ten. About a quarter of those were measured as diffusivities, which we multiplied by our own heat capacities. For 19 oxide and nitride films the median was 0.8 too, but that range was 0.5 to 1.6, and it predicted the changes between one laboratory's films no better than assuming none. In–Zn and In–Ga–Zn oxides read 0.45 to 0.75, and no oxide of Hf or Zr could be checked. Other temperatures are nearly unchecked, and the cold values can be much lower still, as Si₃N₄'s was at 100 K.", "at_300_k_w_per_m_k": 0.77, "along_x_y_and_z_at_300_k_w_per_m_k": [0.735, 0.774, 0.799], "by_temperature_w_per_m_k": {"100 K": 0.385, "150 K": 0.531, "200 K": 0.636, "250 K": 0.713, "300 K": 0.77, "400 K": 0.844, "500 K": 0.887, "600 K": 0.914}}, "dielectric_response": {"method": "Perturbation theory in r²SCAN+rVV10 by our DFT code, on a shifted 2×2×2 mesh, with the ions' part from the harmonic modes at Γ. One soft mode can dominate that part in a cell.", "known_error": "These weren't themselves checked against measurements. In 356 oxide cells both constants were a median 2% above those of a method in VASP, whose static constant erred by about 25% against measured oxides. That one was 1.6 to 1.8 times too high for five of nine films with much La or Zr, and only 0.4 to 0.6 of the four highest measured constants, those of Nb₂O₅, SrTa₂O₆, LaLuO₃ and a bismuth borate.", "electronic_dielectric_constant": 4.67, "static_dielectric_constant": 22.7, "mean_born_charges_e": {"Nb": 5.99, "O": -2.61, "Ta": 6.57, "Ti": 5.27}}, "run_times": ["r²SCAN+rVV10 relaxation, perturbation theory with a field and Allen–Feldman sums in our DFT code (99 atoms): 516 s on 16 vCPUs (AMD EPYC)."]}